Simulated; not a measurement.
{"formula": "Co2Ge3Se3", "space_group": "R-3", "property": "electric field gradients and quadrupole couplings", "method": {"name": "r²SCAN", "program": "dft", "known_error": "In our tests on 74 crystals, 83 quadrupole couplings of various elements lay typically 10% from the measured ones, and within 25% four times in five, though small ones can be far off."}, "notes": ["The gradients are for atoms at rest. Vzz is the tensor's principal value of largest size. A coupling is the size of eQVzz/h, for the isotope's tabulated quadrupole moment Q (Stone, IAEA, INDC(NDS)-0833, 2021). A site's number counts its element's sites in the structure's order."], "caution": "Some of these results are doubtful; see the notes after them.", "values": {"sites": {"Co1": {"Vzz_1e21_V_per_m2": -1.95, "asymmetry": 0.0, "Vzz_axis": "along c", "isotope": "59Co", "quadrupole_coupling_size_MHz": 19.8, "highest_NQR_line_MHz": 4.25}, "Co2": {"Vzz_1e21_V_per_m2": -1.39, "asymmetry": 0.76, "Vzz_axis": "at 53° to its shortest bond (to Ge)", "isotope": "59Co", "quadrupole_coupling_size_MHz": 14.1, "highest_NQR_line_MHz": 2.83}, "Ge1": {"Vzz_1e21_V_per_m2": -22.6, "asymmetry": 0.5, "isotope": "73Ge", "quadrupole_coupling_size_MHz": 107, "highest_NQR_line_MHz": 17.5}, "Ge2": {"Vzz_1e21_V_per_m2": -22.5, "asymmetry": 0.48, "isotope": "73Ge", "quadrupole_coupling_size_MHz": 106, "highest_NQR_line_MHz": 17.4}, "Se1": {"Vzz_1e21_V_per_m2": 5.16, "asymmetry": 0.81}, "Se2": {"Vzz_1e21_V_per_m2": 4.04, "asymmetry": 0.48}}}, "structure": {"cell": {"a": 11.719, "c": 14.382}, "sites": [["Co", "6c", 0, 0, 0.2499], ["Co", "18f", 0.0009, 0.5001, 0.2517], ["Ge", "18f", 0.004, 0.167, 0.8396], ["Ge", "18f", 0.0575, 0.7864, 0.4433], ["Se", "18f", 0.0186, 0.1803, 0.3344], ["Se", "18f", 0.0541, 0.601, 0.6006]], "relaxed_in": "r²SCAN", "starting_structure": "a calculated one from the Materials Project"}, "ground_state": {"method": "r²SCAN", "program": "dft", "energy_above_hull_meV_per_atom": 0, "magnetic_order": "none"}, "notes_on_the_results": {"notes": ["By Löwdin's projections, Co1's d orbitals hold 7.96 electrons, and dxy + dx²−y² − (dxz + dyz)/2 − dz² is −0.06, with z along the axis of Vzz; Co2's d orbitals hold 7.97 electrons, and dxy + dx²−y² − (dxz + dyz)/2 − dz² is −0.07, with z along the axis of Vzz. These counts move charge from anions to cations, so they compare only between sites with like neighbours, and to about 0.03 electron. A positive imbalance makes Vzz more positive, but uneven p orbitals, which aren't counted, often outweigh it.", "Where the asymmetry is near 1, Vzz's sign and axis say little.", "The remaining notes are on the crystal's structure and ground state.", "At its size, the gap in r²SCAN is typically 20 to 40% too narrow, by our tests, and can be under half the real one."]}, "run_times": {"this_property": ["r²SCAN single point with electric field gradients (32 atoms, 81 k-points): 24 s on 16 vCPUs (AMD EPYC).", "r²SCAN single point (32 atoms, 81 k-points): 37 s on 16 vCPUs (AMD EPYC).", "Together these used 16 vCPU-minutes."]}}